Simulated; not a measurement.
{"fragment": "CHCHCHC", "formula": "C4H3", "face": "Ni(111)", "about": "Part of a network of reactions for the thermal atomic layer deposition of Ni on itself. The slab was cut from the crystal at rev-vdW-DF2's lattice (a = 3.497 Å), and is 6.1 Å thick, with its lowest 50% of atoms held. It's a magnet in rev-vdW-DF2, with up to 0.7 μB on an atom, and the learned potentials that proposed its structures take no spin. In rev-vdW-DF2's tests of this slab with Cl, CO and an adatom, a finer k-mesh than the energies' moved an energy of adsorption by up to 0.01 eV (0.8%), a wider cell (where the site was the same) by 0.007 eV (0.4%), and more held layers by 0.01 eV (0.6%), where the percentages are of those energies' mean size. r²SCAN+rVV10 makes the clean slab a stronger magnet than rev-vdW-DF2 does (0.81 μB an atom against 0.65), and can stand apart on it: counted from CH₄ and H₂, it puts a C atom 0.48 eV higher, against at most 0.13 on the pure metals without spin.", "method": "Plane-wave PAW DFT. rev-vdW-DF2 made the structures and vibrations, from starts that learned potentials proposed, and r²SCAN+rVV10, optB88-vdW and RPBE are single points on those structures. optB88-vdW is close kin to rev-vdW-DF2, so their agreement shows little, and RPBE has no dispersion, so it binds large fragments too weakly. A star marks what is adsorbed. Each fragment is alone in its cell on a clean face, where a film that grows is crowded and rough. Energies are electronic, with no zero-point energy unless they say so. The slab is Ni64, with its lowest 32 atoms held, in a cell of 0.85 nm² by 22.5 Å, with a dipole correction. Its k-mesh is 2×2 shifted for structures and 3×3 shifted for energies, which are extrapolated from a Gaussian smearing of 0.2 eV. Each energy had a search for lower electronic states. rev-vdW-DF2's also tested for a magnet, and the other methods have spin only where it found one. Free molecules and solids were relaxed in rev-vdW-DF2 too, in cells and meshes of their own, and each method has one cutoff for them and the slab. Atoms count as bonded within 1.22 times the sum of their covalent radii plus 0.1 Å, and hollows of different stacking aren't told apart. Wavenumbers are with the slab held still, so by the reduced mass the stretch of a bond to one of its atoms is too low, by up to about half where that atom is much the lighter.", "search": "The learned potential PET-MAD relaxed 112 starts, which were made by docking it at random sites. It then tried 64 changes to the lowest. Another learned potential relaxed 144 more starts. DFT relaxed 5 of the proposed structures.", "known_errors": ["Against 9 binding energies of H, O and small molecules on Ru, Rh and Ir, derived from measurements, the mean absolute error was 0.33 eV (29% of the mean size) in rev-vdW-DF2, 0.49 (43%) in r²SCAN+rVV10, 0.33 (29%) in optB88-vdW and 0.29 (25%) in RPBE. In rev-vdW-DF2, all of them were too strong. RPBE's error is mostly that of NH₃ and two alkanes, which it binds too weakly or not at all. In rev-vdW-DF2, 7 differences between them of over 0.2 eV (0.61 on average) were 25% off, and 100% had the right sign. So rev-vdW-DF2 missed our pass mark (0.2 eV and 25%, with differences under 50% off and 85% right in sign). Trends between faces are barely tested. No measured case had a halogen, a precursor or a large ligand, or was on Mo or a compound.", "A random 75 early fragments were searched again, about three times as hard and from another seed. In rev-vdW-DF2 that found a state over 0.1 eV lower (3% of a mean formation energy) in 6 of them, by at most 0.8 eV. The larger ones among them had had about 50 to 65 starts on PET-MAD, where later ones have 112."], "first_starts_that_became_something_else_on_PET-MAD": {"CHCHCCH*": 1, "CHCHCC* + H*": 1, "cyclo[CH(C)CHCH]*": 1, "CHCCHC* + H*": 1}, "formation_energy_eV": {"reaction": "4 CH4(g) → CHCHCHC* + 6.5 H2(g)", "rev-vdW-DF2": 4.31, "r²SCAN+rVV10": 4.82, "optB88-vdW": 4.44, "RPBE": 5.91, "range": "1.60 eV, 33% of their mean size (0.51 eV without RPBE)", "signs": "agree"}, "in_rev-vdW-DF2": {"bonded": "C to 3 Ni (×2); C to 1 Ni (×2)", "bonds_to_the_slab_Å": {"C1–Ni(s)": [1.79, 1.89, 1.9], "C2–Ni(s)": [2.12], "C4–Ni(s)": [2.14], "C6–Ni(s)": [1.96, 1.96, 1.99]}, "own_bonds_Å": {"C1–C2": 1.42, "C2–H3": 1.09, "C2–C4": 1.45, "C4–H5": 1.1, "C4–C6": 1.43, "C6–H7": 1.13}, "bader_charge_e": -0.79, "bader_charges_e": {"C1": -0.43, "C2": -0.06, "H3": 0.07, "C4": -0.06, "H5": 0.06, "C6": -0.41, "H7": 0.05}, "work_function_eV": {"clean": 5.33, "with_it": 4.66}, "d_band_centre_of_the_bonded_atoms_when_clean_eV": -1.46, "moment_of_the_cell_μB": {"clean": 41.45, "with_it": 39.27}, "largest_move_of_a_slab_atom_Å": 0.16, "wavenumbers_cm-1": "201 227 298 335 386 442 461 502 642 726 760 838 968 1053 1127 1171 1309 1355 2656 3034 3057", "poses_and_their_eV_above_it_on_the_structures_mesh": [["C to 3 Ni (×2); C to 1 Ni (×2)", 0.0], ["C to 3 Ni (×2); C to 1 Ni (×2)", 0.06], ["C to 3 Ni; C to 1 Ni (×2); C to 2 Ni", 0.15], ["C to 3 Ni (×2); C to 1 Ni (×2)", 0.18], ["C to 3 Ni; C to 2 Ni", 0.27]], "structure_Å": "C1 0.00 0.00 1.20; C2 -0.61 0.95 2.05; H3 -1.43 0.72 2.74; C4 0.14 2.19 2.14; H5 -0.08 2.91 2.94; C6 1.37 2.22 1.41; H7 2.22 2.77 1.92; Ni(s) 0.07 -1.41 0.09; Ni(s) -1.25 0.81 0.03; Ni(s) 1.39 0.74 0.13; Ni(s) 0.02 2.96 0.15; Ni(s) 2.56 2.94 0.04"}, "run_times": ["a search for a fragment's poses with the learned potential PET-MAD (71 atoms): 558 s on 16 vCPUs (Intel Xeon).", "relaxations with a learned potential, and not DFT (71 atoms): 22 s on one shared H100.", "rev-vdW-DF2 relaxation of a slab, 6 runs (64 to 71 atoms): 78 to 711 s each on 16 vCPUs (AMD EPYC, Intel Xeon).", "rev-vdW-DF2 single point on a slab, with a search for lower electronic states, 3 runs (64 to 71 atoms): 133 to 168 s each on 16 vCPUs (AMD EPYC, Intel Xeon).", "r²SCAN+rVV10 single point on a slab, with a search for lower electronic states, 2 runs (64 to 71 atoms): 550 to 1,059 s each on 16 vCPUs (Intel Xeon).", "optB88-vdW single point on a slab, with a search for lower electronic states, 2 runs (64 to 71 atoms): 158 to 210 s each on 16 vCPUs (AMD EPYC).", "RPBE single point on a slab, with a search for lower electronic states, 2 runs (64 to 71 atoms): 153 to 316 s each on 16 vCPUs (AMD EPYC, Intel Xeon).", "rev-vdW-DF2 force constants of an adsorbate by finite differences in the DFT code, 2 runs (71 atoms): 505 to 628 s each on 16 vCPUs (Intel Xeon)."]}